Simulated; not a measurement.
{"formula": "SrAuScTe3", "space_group": "P2_1/m", "property": "point defect", "of": {"defect": "Sc vacancy"}, "method": {"name": "HSE06 supercell at one k-point, with the atoms held where r²SCAN+rVV10 left them after a search in PBEsol, and corrected for its size", "program": "VASP 6.6.1, with our DFT code for the band gap and the permittivities, and pydefect 0.10.1 for the correction"}, "notes": ["Charges from +1 to −3 were calculated, in a supercell of 48 atoms whose images lie 11.3 Å apart. There, at one mean-value k-point, away from Γ, VASP relaxed 35 defect structures with PBEsol, and then, with r²SCAN+rVV10, the best at each charge that the defect held. A relaxation stops, often at its first step in the second functional, once it is predicted to gain under 4 meV more in the first or 8 meV in the second, and that gain is counted. One that runs out of steps may have up to 50 meV left. The size correction (after Kumagai and Oba) uses a static permittivity taken as 15 to 22 by axis. In our DFT code's perturbation theory with r²SCAN a polar vibration is too near zero in frequency to fix the permittivity, and that vibration is taken as real and very soft. That functional gives this crystal a direct gap of only 0.48 eV, so the permittivity is a rough one, from a coarse k-mesh that avoids the points of high symmetry.", "At a charge of −1 or above, the vacancy's holes can bond the anions around it in many ways. So further starting structures brought those anions together, or moved one towards the empty site. The most promising new structures, if any, were also relaxed in r²SCAN+rVV10, and count where it finds them clearly lower. A still lower one isn't ruled out.", "The remaining notes are on the crystal's structure and ground state.", "Without spin–orbit coupling, a narrow gap in r²SCAN+rVV10 of a compound of Sb, Te, Hg or Tl can be too wide as well as too narrow.", "With spin–orbit coupling a gap in r²SCAN+rVV10 is usually too narrow, so it needn't be nearer the real one than the gap without."], "caution": "Some of these results are doubtful; see the notes after them.", "values": {"host_band_gap_eV": 0.69, "stable_charges": null, "transition_levels": [{"charges": "0/-1", "above_valence_band_eV": null, "below_conduction_band_eV": null}, {"charges": "-1/-2", "above_valence_band_eV": null, "below_conduction_band_eV": null}, {"charges": "-2/-3", "above_valence_band_eV": null, "below_conduction_band_eV": null}]}, "structure": {"cell": {"a": 8.304, "b": 4.259, "c": 10.095, "beta": 104.6}, "sites": [["Sr", "2e", 0.2146, 0.25, 0.2783], ["Au", "2e", 0.0831, 0.25, 0.591], ["Sc", "2e", 0.6816, 0.25, 0.1667], ["Te", "2e", 0.0863, 0.25, 0.8639], ["Te", "2e", 0.5697, 0.25, 0.8614], ["Te", "2e", 0.7131, 0.25, 0.4595]], "relaxed_in": "r²SCAN+rVV10", "starting_structure": "a calculated one from the Alexandria database"}, "ground_state": {"method": "r²SCAN+rVV10", "program": "our DFT code", "energy_above_hull_meV_per_atom": 26, "magnetic_order": "none"}, "notes_on_the_results": {"notes": ["VASP then ran HSE06 on five of the defect's structures and on the perfect cell, with the atoms held. Those are the states that were stable in r²SCAN or might become so, and the hybrid hasn't tested any other charge. The valence-band top is the perfect cell's highest level, moved by r²SCAN's step from its k-point to the true top, and the gap of 0.7 eV is HSE06's by our DFT code. These values leave out spin–orbit coupling, which narrows the ground state's gap by 0.10 eV.", "A carrier is widely spread in the hybrid. In so small a cell its exchange with itself and the size correction then make its level too deep, so that isn't settled. In our tests such acceptors came out 0.15 to 0.35 eV deeper than measured.", "As the Fermi level rises through the gap, the defect's charge seems to go from 0 to −1, then −2, then −3. (0/−1) isn't settled: at a charge of 0, a further hole may well be held like the one before it, but this method can't show by how much. (−1/−2) isn't settled: at a charge of −1, a further hole may well be held like the one before it, but this method can't show by how much. (−2/−3) isn't settled, and came out 0.15 eV above the valence-band top and 0.55 eV below the conduction-band bottom. It isn't known whether the defect can turn positive.", "Counting from the valence-band top, the study from r²SCAN+rVV10's energies, in the same gap, has (0/−1) shallow, about 0.011 eV from the valence-band top by a hydrogen-like model; (−1/−2) shallow, about 0.043 eV from the valence-band top by a hydrogen-like model; (−2/−3) shallow, about 0.098 eV from the valence-band top by a hydrogen-like model.", "At a charge of −3, its 6 nearest Te (at first 2.90 to 2.99 Å away) move about 0.05 Å outwards, and its 2 nearest Au (at first 3.45 Å away) move about 0.05 Å outwards. At a charge of −2, with one unpaired electron, its 6 nearest Te (at first 2.90 to 2.99 Å away) move by under 0.05 Å on average, and its 2 nearest Au (at first 3.45 Å away) move about 0.05 Å outwards.", "At a charge of −2 a carrier has a wide orbital, which in so small a cell gains up to 0.09 eV too much by exchange with itself, so it may be bound that much less.", "These further numbers aren't settled. By HSE06's own states, at +1, 0, −1, −2 and −3, (0/−1) lies 0.43 eV inside the valence band, and (−1/−2) lies 0.05 eV inside the valence band. The energy of so spread a hole depends on the cell. At its one k-point, the perfect crystal's highest filled level lies 0.55 eV below the valence-band top, and the hole gains up to 0.09 eV by exchange with itself."], "on_the_method": {"known_error": "This sort of defect wasn't checked systematically, but donors' levels deeper than 0.1 eV were 0.3 eV from measured ones on average, and anion vacancies' 0.5 eV."}}, "run_times": {"this_property": ["Our DFT code, r²SCAN single point, 2 runs (12 atoms): 17 s (30 k-points) and 35 s (120 k-points) on 4 vCPUs (AMD EPYC).", "Our DFT code, r²SCAN single point with band energies (12 atoms, 60 k-points, bands at 120 k-points): 22 s on 16 vCPUs (AMD EPYC).", "Our DFT code, r²SCAN single point with band energies, 2 runs (12 atoms, 60 k-points): 21 s (bands at 10 k-points) and 27 s (bands at 21 k-points) on 4 vCPUs (AMD EPYC).", "Our DFT code, HSE06 single point with band energies (12 atoms, 48 k-points, bands at 2 k-points): 7.0 min on 16 vCPUs (Intel Xeon).", "Our DFT code, r²SCAN single point with band energies (12 atoms, 70 k-points, bands at 4 k-points): 31 s on 4 vCPUs (Intel Xeon).", "Our DFT code, r²SCAN DFPT permittivity and Born charges with their ground state (12 atoms, 30 k-points): 3.4 min on 16 vCPUs (Intel Xeon).", "Our DFT code, r²SCAN DFPT Γ-point phonons with their ground state (12 atoms, 30 k-points): 17 min on 16 vCPUs (Intel Xeon).", "pydefect, finite-size charge corrections, 42 runs: 2 to 4 s each on 4 vCPUs (AMD EPYC), summing to 1.9 min.", "Its runs, timed or not, include those on the perfect crystal, and the semilocal search for the defect's structures."]}}